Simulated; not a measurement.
{"formula": "K2NpPu2S6", "space_group": "C2/m", "property": "a calculation that gave no result", "of": {"calculation": "the phonons' Boltzmann equation", "settings": {"functional": "r2SCAN", "temperature": 300, "grain": 100}}, "method": {"name": "the phonons' Boltzmann equation, for the crystal as relaxed in r²SCAN+rVV10", "program": "dft"}, "notes": ["The remaining notes are on the crystal's structure and ground state.", "A partly filled 5f shell has several states in r²SCAN, and a calculation can end in one that is up to 0.1 eV per atom above the lowest, with another gap and another ranking of the magnetic orders.", "The ground state's moments on neptunium and plutonium are the spins alone, without the orbital moments that spin–orbit coupling brings. The real moments on neptunium and plutonium, and their order, may be quite different, or they may vanish.", "r²SCAN puts the filled 5f levels of neptunium and plutonium too high and the empty ones too low, so the real gap may be much wider than r²SCAN's.", "The ground state's two gaps alone don't show whether spin–orbit coupling has inverted the bands.", "With spin–orbit coupling a gap in r²SCAN+rVV10 is usually too narrow, unless the bands are inverted, so it needn't be nearer the real one than the gap without.", "r²SCAN+rVV10 can choose the wrong magnetic order, or give one to a crystal that really has none."], "structure": {"cell": {"a": 7.058, "b": 12.266, "c": 7.684, "beta": 108}, "sites": [["K", "4g", 0, 0.1691, 0], ["Np", "2c", 0, 0, 0.5], ["Pu", "4h", 0, 0.3346, 0.5], ["S", "4i", 0.256, 0, 0.3], ["S", "8j", 0.2277, 0.1639, 0.6979]], "relaxed_in": "r²SCAN+rVV10", "starting_structure": "a calculated one from the Alexandria database"}, "ground_state": {"method": "r²SCAN+rVV10", "program": "dft", "energy_above_hull_meV_per_atom": 20, "magnetic_order": "antiferromagnetic"}, "notes_on_the_results": {"notes": ["The conductivity isn't settled, since in 1 of the first 2 pairs of displaced supercells the electrons settled with other magnetic moments than the crystal's at rest."]}, "run_times": {"this_calculation": ["Drawing of randomly displaced supercells: 2 s on 4 vCPUs (AMD EPYC).", "r²SCAN+rVV10 single point, with its SCF unconverged, 4 runs (spin-polarised): from 11 min (66 atoms, 6 k-points) to 53 min (110 atoms, 2 k-points) on 16 vCPUs, summing to 1.8 h.", "r²SCAN+rVV10 single point, 4 runs (spin-polarised): from 40 min (66 atoms, 6 k-points) to 3.5 h (110 atoms, 2 k-points) on 32 vCPUs, summing to 7.1 h.", "Together these used 257 vCPU-hours."]}}